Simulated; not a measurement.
{"formula": "BaFe2Se3", "space_group": "P2_1", "property": "relaxed structure and ground state", "method": {"name": "r²SCAN0", "program": "dft", "in_general": "The crystal is relaxed with density functional theory in a plane-wave PAW code, using r²SCAN0, a hybrid of r²SCAN with a quarter of exact exchange, with spin. DFT starts from a learned potential's guess (PET-MAD or PET-OMat) where that lies near the starting structure, and from the starting structure too where the guess goes far. A few collinear magnetic orders are tried wherever a moment survives, and the relaxation keeps the starting symmetry unless such an order lowers it. All this is at 0 K, for perfectly ordered crystals, without zero-point energy, spin–orbit coupling, a Hubbard U or long-range dispersion forces. Here r²SCAN relaxes each crystal first and searches its magnetic orders. r²SCAN0 then relaxes it again on a coarser k-mesh, and its energy is corrected to the usual mesh by the change that r²SCAN shows between the two. In HSE06, where we tested it, that leaves an error of about 2 meV per atom in an insulator, and up to 20 in a metal. Where both functionals give a crystal no moments and a gap of over 0.15 eV, and r²SCAN shows that the coarser mesh displaces its structure, that is corrected in the same way."}, "structure": {"cell": {"a": 5.352, "b": 12.389, "c": 9.81, "beta": 90.04}, "sites": [["Ba", "2a", 0.0005, 0, 0.2238], ["Ba", "2a", 0.4998, 0.6208, 0.2749], ["Fe", "2a", 0.2348, 0.2954, 0.4288], ["Fe", "2a", 0.237, 0.3234, 0.0928], ["Fe", "2a", 0.2627, 0.7964, 0.5917], ["Fe", "2a", 0.2661, 0.8239, 0.9276], ["Se", "2a", 0.0033, 0.2309, 0.9107], ["Se", "2a", 0.0073, 0.9244, 0.7325], ["Se", "2a", 0.0103, 0.6471, 0.4889], ["Se", "2a", 0.4897, 0.472, 0.9891], ["Se", "2a", 0.493, 0.1952, 0.2334], ["Se", "2a", 0.4967, 0.8877, 0.4086]], "relaxed_in": "r²SCAN0", "starting_structure": "a measured one from the Crystallography Open Database", "before_relaxation": {"space_group": "Pnma", "cell": {"a": 12, "b": 5.471, "c": 9.216}, "sites": [["Ba", "4c", 0.1841, 0.25, 0.0106], ["Fe", "8d", 0.0053, 0.0007, 0.3546], ["Se", "4c", 0.1273, 0.25, 0.5071], ["Se", "4c", 0.3569, 0.25, 0.7305], ["Se", "4c", 0.3981, 0.25, 0.3174]]}}, "values": {"volume_Å3_per_atom": 27.1, "density_g_per_cm3": 4.96, "formation_energy_eV_per_atom": -1.345, "band_gap_eV": 2.22, "least_direct_gap_eV": 2.22, "magnetic_order": "ferromagnetic", "net_spin_moment_μB_per_formula_unit": 8.0, "largest_atomic_spin_moment_μB": 3.56}, "measured": ["The calculation began from the structure of COD 1504313 (Caron et al., Physical Review B, 2011, doi:10.1103/PhysRevB.84.180409)."], "notes_on_the_results": {"notes": ["Relaxed BaFe₂Se₃: space group P2_1, which is within 0.1 Å of space group P2_12_12_1, 24 atoms in the primitive cell, 27.10 Å³ per atom, 4.96 g/cm³", "The crystal began in space group Pnma with 24 atoms in the primitive cell, and lost some of that symmetry.", "Neighbours: Ba1 and Ba2 have 9 Se (8 at 3.36 to 3.65 and 1 at 4.20 to 4.24 Å) and 2 Fe at 3.89 to 4.01 Å [1 more Se at 4.91 Å]. Fe1 and Fe4 have 4 Se at 2.40 to 2.67 Å and 2 Fe at 2.67 to 2.70 Å [FeSe₄ tetrahedron, uneven bonds, angles 96 to 118°]. Fe2 and Fe3 have 4 Se at 2.46 to 2.51 Å and 2 Fe at 2.67 to 2.70 Å [FeSe₄ tetrahedron, angles 101 to 118°]. Se1 and Se6 have 2 Fe at 2.43 to 2.46 Å (67° apart) and 4 Ba (3 at 3.50 to 3.59 and 1 at 4.20 to 4.24 Å). Se2 and Se5 have 4 Fe at 2.49 to 2.67 Å and 2 Ba at 3.58 to 3.65 Å. Se3 and Se4 have 2 Fe at 2.40 to 2.50 Å (66° apart) and 3 Ba at 3.36 to 3.46 Å.", "Formation energy: −1.345 eV per atom, from bcc Ba (space group Im-3m), ferromagnetic bcc Fe (space group Im-3m) and trigonal Se (space group P3_121).", "Magnetism: ferromagnetic, with a net moment of 8.00 μB per formula unit (μ₀M = 0.573 T). The moments within atomic spheres, whose radii are about 0.4 of each atom's shortest bond and so grow with it, are Fe3 3.56, Fe4 3.53, Fe2 3.56, Fe1 3.53, Se5 0.11, Se2 0.11, Se4 0.09, Se3 0.09, Se6 0.10, Se1 0.10 μB. r²SCAN searched the magnetic orders from 38 collinear starts, and its best with opposed spins was then relaxed in r²SCAN0 too. In r²SCAN0 that lies 56 meV per Fe above parallel spins. r²SCAN favours opposed spins, so an order that wasn't run in r²SCAN0 may lie lower than either. So that difference isn't given as the energy between orders. In r²SCAN itself, the best order with opposed spins lies 174 meV per Fe below parallel spins. The parallel state has little or no gap there.", "The d or f electrons can settle in several states. Started from orbitals that a U had ordered, they end 11 meV per atom lower than from the usual start, before r²SCAN0 moves any atom, and that state is given. The U itself isn't in the result.", "r²SCAN had relaxed the crystal to 25.43 Å³ per atom.", "Band gap (r²SCAN0): 2.22 eV, direct, at Γ. Both edges belong to the minority spin. On this structure r²SCAN's gap is 0.22 eV, and direct."]}, "run_times": {"this_calculation": ["r²SCAN single point, 37 runs: from 35 s (24 atoms, 60 k-points, light settings) to 10 min (24 atoms, 60 k-points, spin-polarised, light settings) on 4 vCPUs, summing to 2.0 h.", "r²SCAN single point, 13 runs (spin-polarised): from 24 s (24 atoms, 60 k-points, light settings) to 3.8 min (48 atoms, 36 k-points) on 16 vCPUs, summing to 19 min.", "r²SCAN single point, 5 runs (spin-polarised): from 4 s (24 atoms, 144 k-points) to 7 s (24 atoms, 60 k-points, light settings) on one H100 GPU, summing to 27 s.", "r²SCAN relaxation, 8 runs (spin-polarised): from 62 s (48 atoms, 16 k-points, 7 steps) to 3.3 min (48 atoms, 36 k-points, 6 steps) on 16 vCPUs, summing to 16 min.", "r²SCAN relaxation (48 atoms, 36 k-points, spin-polarised, 5 steps): 11 s on one H100 GPU.", "r²SCAN single point (24 atoms, 60 k-points, spin-polarised, light settings): 7.1 min on 16 vCPUs (AMD EPYC).", "r²SCAN0 single point, 3 runs (spin-polarised): from 92 s to 5.1 min (both of those: 48 atoms, 3 k-points) on 32 vCPUs, summing to 9.8 min.", "PBEsol+U single point (48 atoms, 4 k-points, spin-polarised): 31 s on 16 vCPUs (AMD EPYC).", "PBEsol+U single point (48 atoms, 4 k-points, spin-polarised): 6 s on one H100 GPU.", "r²SCAN0 single point, 2 runs (48 atoms, 3 k-points, spin-polarised): 21 to 35 min each on 32 vCPUs.", "PBEsol+U search for the lowest filling of the orbitals (48 atoms, 4 k-points, spin-polarised, light settings): 18 min on 16 vCPUs (AMD EPYC).", "PBEsol+U single point (48 atoms, 4 k-points, spin-polarised): 74 s on 16 vCPUs (Intel Xeon).", "r²SCAN0 relaxation (48 atoms, 3 k-points, spin-polarised, 7 steps): 9.3 min on 32 vCPUs (Intel Xeon).", "r²SCAN0 relaxation (48 atoms, 3 k-points, spin-polarised, 12 steps): 9.3 h on 32 vCPUs (Intel Xeon).", "r²SCAN single point with band energies, 2 runs (24 atoms, 60 k-points, spin-polarised): 3.2 min (bands at 21 k-points) and 6.1 min (bands at 91 k-points) on 16 vCPUs (Intel Xeon).", "r²SCAN0 single point with band energies (24 atoms, 12 k-points, bands at 1 k-point, spin-polarised): 4.2 min on 32 vCPUs (Intel Xeon).", "Together these used 368 vCPU-hours and 44 s of an H100."]}}